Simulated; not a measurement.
{"formula": "TlNiBr3", "space_group": "Pnma", "property": "electric field gradients and quadrupole couplings", "method": {"name": "r²SCAN+U+rVV10 (U = 2.4 eV on Ni)", "program": "our DFT code", "known_error": "In our tests on 74 crystals, none a known magnet or with a U, 83 quadrupole couplings lay typically 10% from the measured ones, but small ones can be far off, and in four salts with nearly degenerate d orbitals Fe's Mössbauer splittings were mostly 1.6 to 3 times too large."}, "notes": ["The gradients are for atoms at rest. Vzz is the tensor's principal value of largest size. A coupling is the size of eQVzz/h, for the isotope's tabulated quadrupole moment Q (Stone, IAEA, INDC(NDS)-0833, 2021). A site's number counts its element's sites in the structure's order.", "Spin–orbit coupling is left out, which can move the gradients at and beside Tl. In our tests it moved some heavy elements' by next to nothing, and Bi's in Bi₂Se₃ by over half.", "The gradient at Ni is less sure than the known error says. In our repeats of gradients over 0.3 × 10²¹ V/m² that passed our other checks, our DFT code's and VASP's sizes differed by over a quarter at 17 of 48 sites of Ni and 12 of 44 of Ir, against 4% of all others.", "We haven't compared a gradient at Tl with measurement, so the known error doesn't cover it.", "The gradients are those of the magnetic state, whose order, uneven filling of the orbitals or slight distortion can give a site a gradient or an asymmetry that the structure's symmetry forbids. Where it makes a site's atoms differ, the largest is given. An NQR line leaves out the hyperfine field of that order, which would split it.", "The remaining notes are on the crystal's structure and ground state.", "In our tests on five chlorides and bromides, the gap in r²SCAN with a U was up to 1.5 eV too narrow.", "r²SCAN+U+rVV10 can choose the wrong magnetic order, or give one to a crystal that really has none."], "caution": "Some of these results are doubtful; see the notes after them.", "structure": {"cell": {"a": 9.172, "b": 3.814, "c": 15.07}, "sites": [["Tl", "4c", 0.0586, 0.25, 0.1732], ["Ni", "4c", 0.3451, 0.25, 0.9468], ["Br", "4c", 0.2284, 0.25, 0.7963], ["Br", "4c", 0.3205, 0.25, 0.5008], ["Br", "4c", 0.4762, 0.25, 0.0986]], "relaxed_in": "r²SCAN+U+rVV10 (U = 2.4 eV on Ni)", "starting_structure": "a calculated one from the Open Quantum Materials Database"}, "values": {"sites": {"Tl": {"Vzz_1e21_V_per_m2": -5.85, "asymmetry": 0.24}, "Ni": {"Vzz_1e21_V_per_m2": -1.75, "asymmetry": 0.05, "isotope": "61Ni", "quadrupole_coupling_size_MHz": 6.87, "highest_NQR_line_MHz": 3.44}, "Br1": {"Vzz_1e21_V_per_m2": 14.9, "asymmetry": 0.97, "isotope": "79Br", "quadrupole_coupling_size_MHz": 111, "highest_NQR_line_MHz": 63.5}, "Br2": {"Vzz_1e21_V_per_m2": -17.9, "asymmetry": 0.45, "Vzz_axis": "at 85° to its shortest bond (to Ni)", "isotope": "79Br", "quadrupole_coupling_size_MHz": 134, "highest_NQR_line_MHz": 69.0}, "Br3": {"Vzz_1e21_V_per_m2": -5.48, "asymmetry": 0.13, "Vzz_axis": "at 73° to its shortest bond (to Ni)", "isotope": "79Br", "quadrupole_coupling_size_MHz": 40.9, "highest_NQR_line_MHz": 20.5}}}, "ground_state": {"method": "r²SCAN+U+rVV10", "program": "our DFT code", "energy_above_hull_meV_per_atom": 3, "magnetic_order": "antiferromagnetic"}, "notes_on_the_results": {"notes": ["By Löwdin's projections, Br1's p orbital along the axis of Vzz holds 1.77 electrons, and the two across it 1.82 each on average; Br2's p orbital along the axis of Vzz holds 1.89 electrons, and the two across it 1.78 each on average; Br3's p orbital along the axis of Vzz holds 1.85 electrons, and the two across it 1.81 each on average. These counts move charge from anions to cations, so they compare only between sites with like neighbours, and to about 0.03 electron. In our tests an imbalance of under 0.2 electron followed the gradient poorly.", "Where the asymmetry is near 1, Vzz's sign and axis say little."]}, "run_times": {"this_property": ["Our DFT code, r²SCAN+U+rVV10 single point with electric field gradients (40 atoms, 40 k-points, spin-polarised): 6.5 min on 16 vCPUs (Intel Xeon).", "Our DFT code, r²SCAN+U+rVV10 single point (40 atoms, 40 k-points, spin-polarised): 3.0 min on 16 vCPUs (AMD EPYC).", "Together these used 2.5 vCPU-hours."]}}